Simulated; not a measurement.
{"formula": "ScCu2Ge2", "space_group": "I4/mmm", "property": "electric field gradients and quadrupole couplings", "method": {"name": "r²SCAN", "program": "dft", "known_error": "In our tests on 74 crystals, 83 quadrupole couplings of various elements lay typically 10% from the measured ones, and within 25% four times in five, though small ones can be far off."}, "notes": ["The gradients are for atoms at rest. Vzz is the tensor's principal value of largest size. A coupling is the size of eQVzz/h, for the isotope's tabulated quadrupole moment Q (Stone, IAEA, INDC(NDS)-0833, 2021)."], "caution": "Some of these results are doubtful; see the notes after them.", "structure": {"cell": {"a": 3.878, "c": 10.397}, "sites": [["Sc", "2a", 0, 0, 0], ["Cu", "4d", 0, 0.5, 0.25], ["Ge", "4e", 0, 0, 0.3855]], "relaxed_in": "r²SCAN", "starting_structure": "a calculated one from the Alexandria database"}, "values": {"sites": {"Sc": {"Vzz_1e21_V_per_m2": 0.93, "asymmetry": 0.0, "isotope": "45Sc", "quadrupole_coupling_size_MHz": 4.95, "highest_NQR_line_MHz": 1.06}, "Cu": {"Vzz_1e21_V_per_m2": -0.3, "asymmetry": 0.0, "Vzz_axis": "along c", "isotope": "63Cu", "quadrupole_coupling_size_MHz": 1.59, "highest_NQR_line_MHz": 0.795}, "Ge": {"Vzz_1e21_V_per_m2": 3.87, "asymmetry": 0.0, "isotope": "73Ge", "quadrupole_coupling_size_MHz": 18.3, "highest_NQR_line_MHz": 3.05}}}, "ground_state": {"method": "r²SCAN", "program": "dft", "energy_above_hull_meV_per_atom": 43, "magnetic_order": "none"}, "notes_on_the_results": {"notes": ["By Löwdin's projections, Cu's d orbitals hold 9.72 electrons, and dxy + dx²−y² − (dxz + dyz)/2 − dz² is +0.02, with z along the axis of Vzz. These counts move charge from anions to cations, so they compare only between sites with like neighbours, and to about 0.03 electron. A positive imbalance makes Vzz more positive, but uneven p orbitals, which aren't counted, often outweigh it.", "At Sc and Ge, a coarser mesh of k-points may change the gradient by up to a quarter, or by 0.04 × 10²¹ V/m² where it is small."]}, "run_times": {"this_property": ["r²SCAN single point with electric field gradients, 2 runs (5 atoms): 15 s (2,304 k-points) and 28 s (5,400 k-points) on 4 vCPUs (AMD EPYC).", "r²SCAN single point (5 atoms, 1,125 k-points): 13 s on 4 vCPUs (AMD EPYC).", "Together these used 3.7 vCPU-minutes."]}}